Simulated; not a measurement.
{"formula": "C28H28CuN14", "space_group": "P-1", "property": "effective masses", "method": {"name": "r²SCAN+rVV10 without spin–orbit coupling or phonons, as the bare bands' conductivity masses, averaged over each edge's carriers at 300 K", "program": "The DFT code and BoltzTraP2 26.3.1", "known_error": "We have no test on magnets or on bands as narrow as its electrons' and holes', whose masses depend strongly on the functional, and whose real carriers often hop as small polarons."}, "notes": ["A carrier's mass is the harmonic mean over directions.", "The distance to the next band is the least at one k-point, among the states within 0.1 eV of the edge.", "A density-of-states mass is that of one band with both spins which would hold as many carriers.", "The moments are held in their order, which a real crystal may have lost at 300 K. Another order, even of nearly the same energy, can halve or double a heavy mass.", "Values are capped at 50 mₑ. A heavier mass is only rough, and the interpolation's noise can make it far too light.", "Coordinates of k are in the reciprocal axes of the conventional cell.", "The remaining notes are on the crystal's structure and ground state.", "r²SCAN makes azides too stable beside N₂. So an azide can seem stable though the real one would release energy by giving off N₂.", "Without a U, the gap in r²SCAN+rVV10 of a compound with moments on an open d shell can be several times too narrow.", "r²SCAN+rVV10 can choose the wrong magnetic order, or give one to a crystal that really has none."], "caution": "Some of these results are doubtful; see the notes after them.", "values": {"electron_mass_mₑ": "over 50", "electron_masses_by_direction_mₑ": {"at 2° from c": "over 50", "at 5° from the normal to the bc plane": "over 50", "at 18° from b": "over 50"}, "electron_density_of_states_mass_mₑ": 11, "effective_density_of_conduction_states_at_300_K_per_cm3": 9.2e+20, "conduction_bottom_at": "zone-boundary point k = (0.5, 0, 0)", "distance_to_the_next_conduction_band_of_its_spin_eV": 1.39, "distance_to_the_conduction_bottom_of_the_other_spin_eV": 1.41, "hole_mass_mₑ": 12, "hole_masses_by_direction_mₑ": {"along b": 4.1, "at 20° from [10−1]": "over 50", "at 20° from the normal to the bc plane": "over 50"}, "hole_density_of_states_mass_mₑ": 7.8, "effective_density_of_valence_states_at_300_K_per_cm3": 5.5e+20, "valence_top_at": "zone-boundary point k = (0.5, 0, −0.5)", "distance_to_the_next_valence_band_of_its_spin_eV": 0.03, "distance_to_the_valence_top_of_the_other_spin_eV": 0.06}, "structure": {"cell": {"a": 8.204, "b": 9.253, "c": 9.377, "alpha": 74.41, "beta": 89.72, "gamma": 74.95}, "sites": [["Cu", "1a", 0, 0, 0], ["C", "2i", 0.1152, 0.0582, 0.2814], ["C", "2i", 0.1308, 0.357, 0.4383], ["C", "2i", 0.1783, 0.8132, 0.2922], ["C", "2i", 0.1988, 0.9789, 0.417], ["C", "2i", 0.2125, 0.3904, 0.3082], ["C", "2i", 0.224, 0.3007, 0.5744], ["C", "2i", 0.2728, 0.7633, 0.9104], ["C", "2i", 0.3315, 0.6952, 0.5431], ["C", "2i", 0.3517, 0.9722, 0.897], ["C", "2i", 0.3871, 0.3699, 0.3123], ["C", "2i", 0.3982, 0.281, 0.5795], ["C", "2i", 0.4686, 0.4031, 0.1675], ["C", "2i", 0.4811, 0.3164, 0.4497], ["C", "2i", 0.4825, 0.8718, 0.8531], ["N", "2i", 0.0468, 0.2634, 0.936], ["N", "2i", 0.1044, 0.9533, 0.205], ["N", "2i", 0.1245, 0.357, 0.9065], ["N", "2i", 0.2003, 0.4516, 0.8741], ["N", "2i", 0.2225, 0.9031, 0.9325], ["N", "2i", 0.2368, 0.8238, 0.4222], ["N", "2i", 0.4301, 0.7404, 0.8618], ["H", "2i", 0.0052, 0.6253, 0.568], ["H", "2i", 0.064, 0.1815, 0.2328], ["H", "2i", 0.1407, 0.4322, 0.2015], ["H", "2i", 0.1616, 0.2723, 0.6765], ["H", "2i", 0.1885, 0.7046, 0.2659], ["H", "2i", 0.2007, 0.6783, 0.927], ["H", "2i", 0.2339, 0.0174, 0.5083], ["H", "2i", 0.2755, 0.7081, 0.646], ["H", "2i", 0.3111, 0.5883, 0.5269], ["H", "2i", 0.3416, 0.0875, 0.9068], ["H", "2i", 0.3695, 0.4585, 0.0777], ["H", "2i", 0.3945, 0.1188, 0.1823], ["H", "2i", 0.447, 0.5222, 0.8363], ["H", "2i", 0.47, 0.2389, 0.6863]], "relaxed_in": "r²SCAN+rVV10", "starting_structure": "a measured one from the Crystallography Open Database"}, "ground_state": {"method": "r²SCAN+rVV10", "program": "dft", "energy_above_hull_meV_per_atom": 245, "magnetic_order": "ferromagnetic", "kind_of_order_is_decided_in_this_method": false}, "notes_on_the_results": {"notes": ["Electrons, whose edge lies at the zone-boundary point k = (0.5, 0, 0): 83 mₑ at 2° from c, 220 at 5° from the normal to the bc plane and 810 at 18° from b, with a harmonic mean of 170. Their density-of-states mass, that of one band with both spins which would hold as many carriers as all their valleys do, is 11.0 mₑ. At the edge's own wavevector, the next band of its spin lies 1.46 eV higher. Among the states within 0.1 eV of the edge, that vertical distance falls to about 1.39 eV. The other spin's edge lies about 1.41 eV higher.", "The valence band comes within 0.02 eV of its top at the zone-boundary point k = (0.5, 0, 0) too.", "Holes, whose edge lies at the zone-boundary point k = (0.5, 0, −0.5): 4.06 mₑ along b, 170 at 20° from [10−1] and 560 at 20° from the normal to the bc plane, with a harmonic mean of 11.8. Their band comes within 0.02 eV of that edge at the zone-boundary point k = (0.5, 0, 0), where the gap counts as direct. Their density-of-states mass, that of one band with both spins which would hold as many carriers as all their valleys do, is 7.79 mₑ. At the edge's own wavevector, the next band of its spin lies 0.20 eV lower. Among the states within 0.1 eV of the edge, that vertical distance falls to about 0.03 eV. The other spin's edge lies about 0.06 eV lower.", "The gap of these bands, 1.58 eV, is well under HSE06's, 3.40, but HSE06 can overstate the gaps of such compounds, so either may be the nearer.", "The remaining notes are on the crystal's structure and ground state.", "The crystal's relaxation began in space group P1 with 71 atoms in the primitive cell, and ended within 0.03 Å of the higher symmetry of space group P-1.", "The magnetic order is undecided, since the lowest states are too close to rank with confidence. The spins lie 8.2 Å or more apart and hardly couple, so they would be paramagnetic at all but the lowest temperatures."]}, "run_times": {"this_property": ["r²SCAN+rVV10 single point with band energies, 4 runs (71 atoms, 64 k-points, spin-polarised): from 2.9 min (bands at 50 k-points) to 6.7 min (bands at 320 k-points) on 16 vCPUs (AMD EPYC), summing to 21 min.", "BoltzTraP2, band interpolation and Boltzmann transport (71 atoms, 10 bands, 315 irreducible k-points): 3 s on 4 vCPUs (AMD EPYC).", "Together these used 5.6 vCPU-hours."]}}